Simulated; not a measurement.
{"formula": "MgGaAlGe", "space_group": "R3m", "property": "relaxed structure and formation energy", "method": {"name": "r²SCAN", "program": "dft", "known_error": "On alloys and other crystals with few anions or none in our tests, it missed measured formation enthalpies by 0.05 eV per atom and volumes by 1.5% on average. Its competing phases and elements may have used any of our builds. Put on one zero, their energies agreed within 0.13 meV per atom in nine of ten, but about one magnetic run in fifty ended in another state."}, "notes": ["A learned potential took the relaxation's first steps, and DFT finished it. No distortion of lower symmetry was looked for, except any that an order of spins or orbitals brings, so the crystal may be unstable against one.", "The hull is built from a list of measured and predicted phases of these elements, in the same method. Most of those were relaxed by a learned potential and then loosely by DFT, which in a few left the potential's cell as it was.", "The states at the Fermi level are averaged over about 0.1 eV.", "Our list of phases has no other structure of this formula, so none was compared."], "values": {"formation_energy_eV_per_atom": -0.029, "energy_above_hull_meV_per_atom": 113, "cohesive_energy_eV_per_atom": 3.03, "band_gap_eV": 0.0, "states_at_fermi_level_per_eV_per_atom": 0.19, "unenhanced_sommerfeld_coefficient_mJ_per_K2_per_mol_of_atoms": 0.44, "density_g_per_cm3": 3.92, "volume_Å3_per_atom": 20.49, "magnetic_order": "none", "dimensions_of_bonding": 3, "is_polar": true, "nearest_neighbours_Å": {"Ga–Ge": 2.52, "Al–Ge": 2.59, "Mg–Ga": 2.85}, "neighbours": {"Mg": "3 Ga at 2.85 Å, 3 Ge at 2.89 Å and 1 Al at 2.92 Å", "Ga": "1 Ge at 2.52 Å, 3 Al at 2.67 Å and 3 Mg at 2.85 Å", "Al": "3 Ge at 2.59 Å, 3 Ga at 2.67 Å and 1 Mg at 2.92 Å", "Ge": "1 Ga at 2.52 Å, 3 Al at 2.59 Å and 3 Mg at 2.89 Å"}, "shortest_distances_of_other_pairs_Å": {"Mg–Mg": 4.0, "Ga–Ga": 4.0, "Al–Al": 4.0, "Ge–Ge": 4.0}, "lowest_mixture_of_other_formulas": [{"formula": "MgAl2Ge2", "space_group": "P-3m1", "share_of_atoms": 0.417, "formation_energy_eV_per_atom": -0.13, "structure_is_from": "the Materials Project"}, {"formula": "Mg2Ge", "space_group": "Fm-3m", "share_of_atoms": 0.25, "formation_energy_eV_per_atom": -0.351, "structure_is_from": "the Materials Project"}, {"formula": "Ga", "share_of_atoms": 0.25}, {"formula": "Al", "share_of_atoms": 0.083}], "energy_above_that_mixture_meV_per_atom": 113}, "structure": {"cell": {"a": 3.997, "c": 17.772}, "sites": [["Mg", "3a", 0, 0, 0], ["Ga", "3a", 0, 0, 0.4273], ["Al", "3a", 0, 0, 0.8357], ["Ge", "3a", 0, 0, 0.569]], "relaxed_in": "r²SCAN", "before_relaxation": {"source": "a calculated one from the Alexandria database", "space_group": "R3m", "cell": {"a": 4.027, "c": 17.892}, "sites": [["Mg", "3a", 0, 0, 0], ["Ga", "3a", 0, 0, 0.4257], ["Al", "3a", 0, 0, 0.8353], ["Ge", "3a", 0, 0, 0.5702]]}}, "notes_on_the_results": {"notes": ["The formation energy is relative to hcp Mg, α-Ga, fcc Al and diamond Ge.", "No moments survive from a start with parallel spins."]}, "run_times": {"relaxation_and_ground_state": ["The learned potential PET-MAD, first guess at the structure, which DFT may not use (4 atoms): 13 s on 4 vCPUs (AMD EPYC).", "r²SCAN single point, 3 runs (4 atoms): from 5 s (392 k-points, light settings) to 8 s (392 k-points, spin-polarised, light settings) on 4 vCPUs (AMD EPYC), summing to 19 s.", "r²SCAN relaxation (4 atoms, 500 k-points, 5 steps): 11 s on 4 vCPUs (AMD EPYC).", "r²SCAN relaxation (4 atoms, 2,916 k-points, 5 steps): 16 s on 16 vCPUs (AMD EPYC).", "r²SCAN single point with band energies (4 atoms, 675 k-points, bands at 266 k-points): 15 s on 4 vCPUs (AMD EPYC).", "Together these used 8.1 vCPU-minutes."]}}